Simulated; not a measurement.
{"formula": "Tm5Ir3", "space_group": "P6_3/mcm", "property": "optical response and colour of a metal", "method": {"name": "r²SCAN", "program": "our DFT code", "known_error": "In our tests on 21 metals, its reflectance near 633 nm missed the measured one by 4 percentage points in the median, but by 19 to 28 in copper, TiN and AuAl₂, and in an earlier test by 38 in VN."}, "notes": ["The spectrum is that of independent particles, without local fields or spin–orbit coupling. The free electrons' damping isn't calculated, but taken as 0.1 eV. The transitions between bands are smeared by 0.1 eV, and their lifetimes, which would smooth peaks and dips, are left out.", "A reflectance is a flat surface's at normal incidence, and the colour is that of its mirror reflection in daylight. They and ε are means over polarisations. The film is free-standing and has that mean ε, and the sunlight is AM1.5G. The sphere is far smaller than the wavelength, and a value for a range is a mean over photon energy. The dip is the lowest clear local minimum from 390 to 750 nm, and its place is only rough.", "The 4f electrons of Tm are held in the core, so every transition from or to them is missing.", "The lowest plasmon is taken as the first energy at which ε₁ rises through zero with an ε₂ under 2, or under 5 if that zero is sharp. The strongest peak of energy loss can lie far higher. Over 8 eV ε₁ often grazes zero, so the plasmon can be many eV wide, and another zero could have counted. Its energy hasn't been tested against measurement.", "The remaining notes are on the crystal's structure and ground state.", "A real form can lie above another if it is made at high pressure or temperature. DFT can also misrank two forms, as r²SCAN puts rutile above anatase, and hcp Co above bcc.", "Tm is calculated as trivalent, with its 4f electrons held in the core, so their moment and levels are left out. Its PAW file is pslibrary's, regenerated with an added f projector that was set by agreement with VASP.", "The ground state's values with spin–orbit coupling are our DFT code's without it, plus the changes that VASP finds in r²SCAN, since our DFT code can't add it with our PAW files that hold 4f electrons in the core."], "structure": {"cell": {"a": 8.172, "c": 6.076}, "sites": [["Tm", "4d", "1/3", "2/3", 0], ["Tm", "6g", 0.2634, 0, 0.25], ["Ir", "6g", 0.6123, 0, 0.25]], "relaxed_in": "r²SCAN", "starting_structure": "a calculated one from the Materials Project"}, "values": {"unscreened_plasma_energy_of_free_electrons_eV": 2.4, "polarisation_of_plasmon_and_onset": "none, as they are those of the mean ε", "lowest_plasmon_eV": 13.42, "interband_onset_eV": null, "reflectance_percent": {"450 nm": 53, "550 nm": 52, "633 nm": 60, "650 nm": 60}, "permittivity_at_633_nm": {"ε1": -4.5, "ε2": 25}, "dip_in_reflectance": {"wavelength_nm": 520, "reflectance_percent": 49}, "interband_ε2": {"0.5 eV": 58, "0.75 eV": 43, "1 eV": 40, "1.25 eV": 39, "1.5 eV": 32, "2 eV": 23, "3 eV": 16, "5 eV": 6.9}, "plasmonic_quality_−ε1/ε2_at_633_nm": 0.18, "colour_CIELAB": {"L*": 78, "a*": 6, "b*": 1, "C*": 7}, "sunlight_absorbed_by_an_opaque_piece_percent": 41, "daylight_through_a_10_nm_film_percent": 25, "width_of_hyperbolic_range_eV": 0.0, "absorption_of_a_small_sphere_in_water_um2_per_um3": {"400 to 700 nm": 14, "700 to 1350 nm": 4.1}, "mean_interband_ε2_from_800_to_2500_nm": 41}, "ground_state": {"method": "r²SCAN", "program": "our DFT code", "energy_above_hull_meV_per_atom": 45, "magnetic_order_without_4f_moments": "none"}, "notes_on_the_results": {"notes": ["The free electrons' plasma energy is 2.40 eV (2.4 across c and 2.5 along c). The mean ε₁ first rises through zero at 0.52 eV, but with an ε₂ of 59 that is too damped to count as a plasmon. The lowest zero that is sharp, or has little loss, is the plasmon at 13.42 eV.", "The mean ε₂ of the transitions between bands is already over 1 at 0.3 eV, the lowest energy that is looked at, so no onset is given. A clear window, in which it stays under 1 just above the plasmon, is looked for only where the plasmon lies under 5 eV.", "At 633 nm, depending on the polarisation, it reflects 58% across c and 65% along c, a contrast of 7 points.", "The absorption of a small sphere of it in water has no strong, clear peak between 0.5 and 5 eV, but rises to 74 μm² per μm³ by 5 eV. The sphere's plasmon needs ε₁ near −3.5 and a small ε₂.", "From 2.20 eV to 3.03 eV, ε₁ is negative for one polarisation and positive for another, and that is the widest of several such stretches. But to count as hyperbolic it has to be larger in size than ε₂ in both, and no such range is 0.05 eV wide. Within that stretch it comes nearest at 2.38 eV, where ε is 3.5 + 17i across c and −3.1 + 15i along c.", "The remaining notes are on the crystal's structure and ground state.", "The crystal lies 45 meV per atom above another structure of this formula, one from the Materials Project in space group P4/ncc."]}, "run_times": {"this_property": ["Our DFT code, r²SCAN single point with independent-particle optics (16 atoms, 189 k-points, 287 bands, k·p interpolation between the k-points): 3.8 min on 4 vCPUs (AMD EPYC)."]}}